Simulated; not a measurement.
{"formula": "PbAlO(BO3)", "space_group": "Pnma", "property": "the elastic constants, and the bulk, shear and Young's moduli", "method": {"name": "small strains, starting from the crystal as relaxed in AM05", "program": "VASP 6.6.1", "run_in": "AM05", "as_run": ["VASP strained the relaxed crystal, in AM05."], "by_quantity": ["bulk modulus: AM05, Hill's mean"], "in_general": "The cell is strained slightly along each independent direction, its atoms are relaxed, and the elastic constants are read from the stresses, in the ground state's own method and magnetic order. The moduli are Hill's means for a dense polycrystal at 0 K. They say how a perfect crystal gives at first, and nothing of when it yields or breaks. Our DFT code, VASP or ABINIT gives the forces and stresses, and our own scripts fit the constants to them. Outside our DFT code they also relax the atoms, and they correct VASP's stress for its cutoff."}, "notes": ["VASP strained the relaxed crystal, in AM05."], "caution": "Some of these results are doubtful; see the notes after them.", "values": {"bulk_modulus_in_GPa": 74, "shear_modulus_in_GPa": 46, "Young's_modulus_in_GPa": 114}, "structure": {"cell": {"a": 7.103, "b": 5.774, "c": 8.022}, "sites": [["Pb", "4c", 0.0751, 0.25, 0.3624], ["Al", "4a", 0, 0, 0], ["B", "4c", 0.2712, 0.25, 0.7576], ["O", "4c", 0.1631, 0.25, 0.9004], ["O", "4c", 0.4037, 0.25, 0.3874], ["O", "8d", 0.1721, 0.5443, 0.1845]], "relaxed_in": "AM05", "starting_structure": "a measured one from the Crystallography Open Database"}, "notes_on_the_results": {"notes": ["Elastic constants in GPa (atoms relaxed under strains of about 1%, x along a and y in the plane of a and b): C₁₁ = 70.6, C₁₂ = 31.7, C₁₃ = 74.1, C₂₂ = 221, C₂₃ = 62.8, C₃₃ = 132, C₄₄ = 81.2, C₅₅ = 71.8, C₆₆ = 56.3.", "A polycrystal, by Hill's mean: bulk modulus 73.5 GPa, shear modulus 45.7 GPa, Young's modulus 114 GPa, Poisson's ratio 0.24. The crystal is so anisotropic that the mean is only a rough guide, since Reuss's and Voigt's bounds put the shear modulus between 32.6 and 58.8 GPa."]}, "run_times": {"this_calculation": ["The learned potential PET-OMat, finite-difference Hessian to precondition DFT's relaxation, 7 runs (28 atoms): 10 to 14 s each on 4 vCPUs (Intel Xeon), summing to 80 s.", "VASP, AM05 relaxation in a fixed cell for the elastic constants, 7 runs (28 atoms, 72 k-points): from 3.8 min (2 steps) to 7.2 min (4 steps) on 32 vCPUs (AMD EPYC), summing to 39 min.", "Together these used 21 vCPU-hours."]}}